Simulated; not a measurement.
{"formula": "Cd2GeO4", "space_group": "Pnma", "property": "an insulator's band gap by Slater's half-occupation idea, a semilocal stand-in for GW", "method": {"name": "the DFT-1/2 method, starting from the crystal as relaxed in r²SCAN", "program": "VASP 6.6.1; Quantum ESPRESSO 7.5 for the free atoms' tabulated potentials", "run_in": "PBEsol-1/2", "in_general": "Ferreira, Marques and Teles's method (2008) adds to PBEsol the change in an atom's potential on losing half an electron, cut off to give the widest gap. It is self-consistent, without spin–orbit coupling. Against Tran and Blaha's measured gaps (2017), ours average 0.3 eV too wide for 32 semiconductors (at worst 1.0), and too narrow for five wide-gap oxides (0.5), seven wide-gap halides (1.0), and copper(I) oxide and halides (0.9). Quantum ESPRESSO's atomic code gives that change in the potential, and VASP the levels. Our own scripts trim the change, add it to the PAW data, choose the shells and radii, and find the band edges.", "caveats": ["Its base functional and its rule for d shells were kept here partly because the alternatives overshot measured gaps further, and this crystal may have been among those compared."]}, "structure": {"cell": {"a": 11.179, "b": 6.597, "c": 5.22}, "sites": [["Cd", "4a", 0, 0, 0], ["Cd", "4c", 0.2197, 0.25, 0.4883], ["Ge", "4c", 0.4017, 0.25, 0.933], ["O", "4c", 0.0471, 0.25, 0.7105], ["O", "4c", 0.4038, 0.25, 0.2668], ["O", "8d", 0.1652, 0.539, 0.2801]], "relaxed_in": "r²SCAN", "starting_structure": "a measured one from the Crystallography Open Database"}, "values": {"band_gap_in_PBEsol-1/2_in_eV": 3.7, "excess_of_the_least_direct_gap_over_the_band_gap_in_PBEsol-1/2_in_eV": 0}, "notes_on_the_results": {"notes": ["Band gap in PBEsol-1/2, by VASP, on the structure that r²SCAN gave: 3.70 eV, direct, at Γ.", "In plain PBEsol, the valence top's projection on the atoms' orbitals is 83% O p and 16% Cd d. Cd 4d held at least a quarter of the top at a later stage, once another shell had been corrected. Half an electron was taken from each of O 2p and Cd 4d.", "The radii were scanned on a coarser k-mesh, where plain PBEsol gives a gap of 1.12 eV. Each shell was scanned with the other kept shells corrected. With O 2p's potential cut off at 1.26, 1.47 and 1.72 Å, the gap is 3.48, 3.70 and 3.45 eV, against 1.45 without it, so 1.46 Å was taken, at the peak of a curve through those. With Cd 4d's potential cut off at 0.78, 0.91 and 1.07 Å, the gap is 3.66, 3.70 and 3.64 eV, against 3.08 without it, so 0.90 Å was taken, at the peak of a curve through those.", "With the correction, the projection is 80% O p and 19% Cd d at the valence top, and 49% Cd s, 30% O s and 16% Ge s at the conduction bottom. Only 58% of the bottom projects on the atoms' orbitals, so much of it lies outside their spheres, which those shares don't show.", "Band gap in r²SCAN itself, by our DFT code in the ground state: 1.75 eV, direct, at Γ."]}, "run_times": {"this_calculation": ["VASP, PBEsol-1/2 ground state and band-edge search, with the coarser runs that choose the correction (28 atoms, 24 k-points): 18 min on 16 vCPUs (AMD EPYC)."]}}